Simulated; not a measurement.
{"formula": "FeIr", "space_group": "C2/m", "property": "Mössbauer parameters", "of": {"nucleus": "193Ir"}, "method": {"name": "r²SCAN", "program": "dft", "known_error": "These runs use the DFT code's usual PAW data, as the ground state did."}, "notes": ["The hyperfine field rests on the calculated magnetic order, leaves out its orbital and dipolar parts, which can be as large, and isn't given as a value. It has hardly been tested at this nucleus, and may be several times off.", "Spin–orbit coupling is left out, which can move the gradients at and beside Ir. In our tests it moved some heavy elements' by next to nothing, and Bi's in Bi₂Se₃ by over half.", "The gradients are those of the magnetic state, whose order, uneven filling of the orbitals or slight distortion can give a site a gradient or an asymmetry that the structure's symmetry forbids.", "The remaining notes are on the crystal's structure and ground state.", "r²SCAN puts the magnetic metals Cr, Fe and Co too low in energy beside many of their compounds, so one that has been made can seem unstable, most of all where that element is among its competing phases.", "r²SCAN can give a metal moments that are too large, or that the real one lacks, and can choose the wrong order."], "structure": {"cell": {"a": 9.981, "b": 2.718, "c": 4.493, "beta": 119.12}, "sites": [["Fe", "4i", 0.121, 0, 0.4504], ["Ir", "4i", 0.3729, 0, 0.0384]], "relaxed_in": "r²SCAN", "starting_structure": "a calculated one from the Alexandria database"}, "values": {"sites": {"Ir": {"isomer_shift_mm_per_s": 0.66, "quadrupole_splitting_mm_per_s": -0.78, "Vzz_1e21_V_per_m2": -5.04, "asymmetry": 0.08, "Vzz_axis": "along b (towards a neighbouring Ir)", "contact_hyperfine_field_T": null}}}, "ground_state": {"method": "r²SCAN", "program": "dft", "energy_above_hull_meV_per_atom": 79, "magnetic_order": "antiferromagnetic"}, "notes_on_the_results": {"notes": ["The parameters are for atoms at rest. Velocities are for the γ ray of 73 keV. The splitting has the sign of eQVzz, for the ground level's tabulated quadrupole moment Q of +751 mb (Stone, IAEA, INDC(NDS)-0833, 2021).", "At Ir the calculation gives a contact hyperfine field of size 29.3 T.", "By Löwdin's projections in the DFT code, Ir's d orbitals hold 8.03 electrons, and dxy + dx²−y² − (dxz + dyz)/2 − dz² is +0.07, with z along the axis of Vzz. These counts move charge from anions to cations, so they compare only between sites with like neighbours, and to about 0.03 electron. A positive imbalance makes Vzz more positive, but uneven p orbitals, which aren't counted, often outweigh it.", "The isomer shift is against Ir metal, from the density at the nucleus by a straight line that is fitted to the measured shifts of 7 sites. So few sites make the known error itself unsure, and five of them are complex ions, which we calculated in salts of our own choice.", "The remaining notes are on the crystal's structure and ground state.", "The crystal lies 79 meV per atom above another structure of this formula, one built by analogy with a form of FeRh, in space group Pm-3m."]}, "run_times": {"this_property": ["r²SCAN single point with electric field gradients (8 atoms, 3,900 k-points, spin-polarised): 55 s on 16 vCPUs (AMD EPYC).", "r²SCAN single point with electric field gradients on a coarser k-mesh as a check (8 atoms, 1,800 k-points, spin-polarised): 88 s on 16 vCPUs (Intel Xeon).", "r²SCAN single point (8 atoms, 800 k-points, spin-polarised): 31 s on 16 vCPUs (AMD EPYC).", "Together these used 46 vCPU-minutes."]}}